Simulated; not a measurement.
{"formula": "Sr5NbN5", "space_group": "Pbcm", "property": "infrared spectrum", "method": {"name": "r²SCAN, from the harmonic vibrations at Γ and the Born charges", "program": "dft", "known_error": "In our tests of r²SCAN on 200 measured infrared and Raman lines of 41 crystals, half of the frequencies were within 1.6% and nine in ten within 7%, soft ones worst, but no intensity was compared with a measurement."}, "notes": ["By symmetry, the optical modes are 19Ag + 20B1g + 14B2g + 13B3g, seen in Raman spectra alone; 13B1u + 19B2u + 18B3u, seen in infrared spectra alone; and 13Au, seen in neither.", "Only a few kinds of bond are examined in naming a mode's motion, so it may also stretch others.", "The lines are at their harmonic, transverse frequencies. Stability away from Γ wasn't calculated. Intensities are areas, averaged over directions and for a mole of the formula as it's written. A relative one has the largest as 100, and is null where symmetry forbids the line. Brackets give the direction of the field that is absorbed. Only the main shares of the kinetic energy are given.", "The remaining notes are on the crystal's structure and ground state.", "The gap in r²SCAN is typically 20 to 30% too narrow, by our tests."], "caution": "Some of these results are doubtful; see the notes after them.", "structure": {"cell": {"a": 6.456, "b": 17.898, "c": 7.289}, "sites": [["Sr", "4c", 0.0412, 0.25, 0], ["Sr", "4d", 0.1855, 0.0805, 0.25], ["Sr", "4d", 0.495, 0.735, 0.25], ["Sr", "8e", 0.2913, 0.5753, 0.0065], ["Nb", "4d", 0.2783, 0.4069, 0.25], ["N", "4d", -0.0034, 0.4482, 0.25], ["N", "4d", 0.1423, 0.6761, 0.25], ["N", "4d", 0.4746, 0.489, 0.25], ["N", "8e", 0.352, 0.1539, 0.5317]], "relaxed_in": "r²SCAN", "starting_structure": "a measured one from the Crystallography Open Database"}, "values": {"infrared_active_lines": 50, "strongest_line_cm-1": 568, "its_intensity_km_per_mol": 1871, "total_intensity_km_per_mol": 10675, "highest_polar_longitudinal_frequency_cm-1": 775, "lines": [{"frequency_cm-1": 33, "symmetry": "Ag", "relative_intensity": null, "raman_active": true, "kinetic_energy": "Sr 75%"}, {"frequency_cm-1": 48, "symmetry": "B2u (∥ b)", "relative_intensity": 0, "raman_active": false, "kinetic_energy": "Sr 72%, Nb 18%"}, {"frequency_cm-1": 49, "symmetry": "Au", "relative_intensity": null, "raman_active": false, "kinetic_energy": "Sr 68%, Nb 20%"}, {"frequency_cm-1": 53, "symmetry": "B2g", "relative_intensity": null, "raman_active": true, "kinetic_energy": "Sr 88%"}, {"frequency_cm-1": 54, "symmetry": "B1g", "relative_intensity": null, "raman_active": true, "kinetic_energy": "Sr 73%"}, {"frequency_cm-1": 70, "symmetry": "B2g", "relative_intensity": null, "raman_active": true, "kinetic_energy": "Sr 92%"}, {"frequency_cm-1": 70, "symmetry": "B1u (∥ c)", "relative_intensity": 0, "raman_active": false, "kinetic_energy": "Sr 95%"}, {"frequency_cm-1": 84, "symmetry": "B1g", "relative_intensity": null, "raman_active": true, "kinetic_energy": "Sr 92%"}, {"frequency_cm-1": 86, "symmetry": "B3g", "relative_intensity": null, "raman_active": true, "kinetic_energy": "Sr 90%"}, {"frequency_cm-1": 89, "symmetry": "Ag", "relative_intensity": null, "raman_active": true, "kinetic_energy": "Sr 88%"}, {"frequency_cm-1": 90, "symmetry": "B2g", "relative_intensity": null, "raman_active": true, "kinetic_energy": "Sr 97%"}, {"frequency_cm-1": 92, "symmetry": "B3u (∥ a)", "relative_intensity": 0, "raman_active": false, "kinetic_energy": "Sr 80%"}, {"frequency_cm-1": 94, "symmetry": "B2u (∥ b)", "relative_intensity": 4, "raman_active": false, "kinetic_energy": "Sr 78%, N 21%"}, {"frequency_cm-1": 95, "symmetry": "B1u (∥ c)", "relative_intensity": 1, "raman_active": false, "kinetic_energy": "Sr 95%"}, {"frequency_cm-1": 98, "symmetry": "Ag", "relative_intensity": null, "raman_active": true, "kinetic_energy": "Sr 96%"}, {"frequency_cm-1": 98, "symmetry": "Au", "relative_intensity": null, "raman_active": false, "kinetic_energy": "Sr 96%"}, {"frequency_cm-1": 100, "symmetry": "B3u (∥ a)", "relative_intensity": 0, "raman_active": false, "kinetic_energy": "Sr 87%"}, {"frequency_cm-1": 100, "symmetry": "B3g", "relative_intensity": null, "raman_active": true, "kinetic_energy": "Sr 92%"}, {"frequency_cm-1": 100, "symmetry": "B1g", "relative_intensity": null, "raman_active": true, "kinetic_energy": "Sr 84%"}, {"frequency_cm-1": 102, "symmetry": "B1u (∥ c)", "relative_intensity": 2, "raman_active": false, "kinetic_energy": "Sr 90%"}, {"frequency_cm-1": 106, "symmetry": "B2g", "relative_intensity": null, "raman_active": true, "kinetic_energy": "Sr 95%"}, {"frequency_cm-1": 107, "symmetry": "Au", "relative_intensity": null, "raman_active": false, "kinetic_energy": "Sr 90%"}, {"frequency_cm-1": 112, "symmetry": "B3u (∥ a)", "relative_intensity": 3, "raman_active": false, "kinetic_energy": "Sr 92%"}, {"frequency_cm-1": 113, "symmetry": "B1g", "relative_intensity": null, "raman_active": true, "kinetic_energy": "Sr 94%"}, {"frequency_cm-1": 113, "symmetry": "B1u (∥ c)", "relative_intensity": 0, "raman_active": false, "kinetic_energy": "Sr 90%"}, {"frequency_cm-1": 118, "symmetry": "Ag", "relative_intensity": null, "raman_active": true, "kinetic_energy": "Sr 89%"}, {"frequency_cm-1": 120, "symmetry": "B1u (∥ c)", "relative_intensity": 0, "raman_active": false, "kinetic_energy": "Sr 95%"}, {"frequency_cm-1": 121, "symmetry": "B2u (∥ b)", "relative_intensity": 1, "raman_active": false, "kinetic_energy": "Sr 91%"}, {"frequency_cm-1": 121, "symmetry": "B3g", "relative_intensity": null, "raman_active": true, "kinetic_energy": "Sr 91%"}, {"frequency_cm-1": 128, "symmetry": "B2g", "relative_intensity": null, "raman_active": true, "kinetic_energy": "Sr 88%"}, {"frequency_cm-1": 129, "symmetry": "B2u (∥ b)", "relative_intensity": 9, "raman_active": false, "kinetic_energy": "Sr 76%"}, {"frequency_cm-1": 129, "symmetry": "B1g", "relative_intensity": null, "raman_active": true, "kinetic_energy": "Sr 70%, Nb 21%"}, {"frequency_cm-1": 131, "symmetry": "Au", "relative_intensity": null, "raman_active": false, "kinetic_energy": "Sr 95%"}, {"frequency_cm-1": 132, "symmetry": "B3u (∥ a)", "relative_intensity": 0, "raman_active": false, "kinetic_energy": "Sr 85%"}, {"frequency_cm-1": 134, "symmetry": "B3g", "relative_intensity": null, "raman_active": true, "kinetic_energy": "Sr 94%"}, {"frequency_cm-1": 135, "symmetry": "B2u (∥ b)", "relative_intensity": 0, "raman_active": false, "kinetic_energy": "Sr 87%"}, {"frequency_cm-1": 136, "symmetry": "B2g", "relative_intensity": null, "raman_active": true, "kinetic_energy": "Sr 97%"}, {"frequency_cm-1": 137, "symmetry": "B1g", "relative_intensity": null, "raman_active": true, "kinetic_energy": "Sr 81%"}, {"frequency_cm-1": 140, "symmetry": "Ag", "relative_intensity": null, "raman_active": true, "kinetic_energy": "Sr 52%, Nb 29%, N 19%"}, {"frequency_cm-1": 142, "symmetry": "B3g", "relative_intensity": null, "raman_active": true, "kinetic_energy": "Sr 89%"}, {"frequency_cm-1": 143, "symmetry": "Ag", "relative_intensity": null, "raman_active": true, "kinetic_energy": "Sr 91%"}, {"frequency_cm-1": 146, "symmetry": "Au", "relative_intensity": null, "raman_active": false, "kinetic_energy": "Sr 98%"}, {"frequency_cm-1": 148, "symmetry": "B1u (∥ c)", "relative_intensity": 5, "raman_active": false, "kinetic_energy": "Sr 86%"}, {"frequency_cm-1": 148, "symmetry": "B3u (∥ a)", "relative_intensity": 5, "raman_active": false, "kinetic_energy": "Sr 75%, Nb 15%"}, {"frequency_cm-1": 149, "symmetry": "B1g", "relative_intensity": null, "raman_active": true, "kinetic_energy": "Sr 81%"}, {"frequency_cm-1": 150, "symmetry": "B2g", "relative_intensity": null, "raman_active": true, "kinetic_energy": "Sr 91%"}, {"frequency_cm-1": 154, "symmetry": "Au", "relative_intensity": null, "raman_active": false, "kinetic_energy": "Sr 94%"}, {"frequency_cm-1": 160, "symmetry": "B3g", "relative_intensity": null, "raman_active": true, "kinetic_energy": "Sr 99%"}, {"frequency_cm-1": 162, "symmetry": "B2u (∥ b)", "relative_intensity": 12, "raman_active": false, "kinetic_energy": "Sr 59%, Nb 21%, N 20%"}, {"frequency_cm-1": 164, "symmetry": "Au", "relative_intensity": null, "raman_active": false, "kinetic_energy": "N 35%, Sr 34%, Nb 31%"}, {"frequency_cm-1": 164, "symmetry": "B1u (∥ c)", "relative_intensity": 27, "raman_active": false, "kinetic_energy": "Sr 38%, Nb 34%, N 27%"}, {"frequency_cm-1": 169, "symmetry": "B2u (∥ b)", "relative_intensity": 1, "raman_active": false, "kinetic_energy": "Sr 81%"}, {"frequency_cm-1": 173, "symmetry": "Ag", "relative_intensity": null, "raman_active": true, "kinetic_energy": "Sr 58%, Nb 27%, N 16%"}, {"frequency_cm-1": 174, "symmetry": "B1g", "relative_intensity": null, "raman_active": true, "kinetic_energy": "Sr 74%"}, {"frequency_cm-1": 176, "symmetry": "B3u (∥ a)", "relative_intensity": 3, "raman_active": false, "kinetic_energy": "Sr 83%"}, {"frequency_cm-1": 176, "symmetry": "B2u (∥ b)", "relative_intensity": 2, "raman_active": false, "kinetic_energy": "Sr 92%"}, {"frequency_cm-1": 177, "symmetry": "B3u (∥ a)", "relative_intensity": 18, "raman_active": false, "kinetic_energy": "Sr 54%, Nb 24%, N 22%"}, {"frequency_cm-1": 182, "symmetry": "B2g", "relative_intensity": null, "raman_active": true, "kinetic_energy": "Nb 51%, Sr 28%, N 22%", "motion": "shifts NbN₄ groups"}, {"frequency_cm-1": 183, "symmetry": "B3g", "relative_intensity": null, "raman_active": true, "kinetic_energy": "Nb 48%, Sr 30%, N 22%", "motion": "shifts NbN₄ groups"}, {"frequency_cm-1": 184, "symmetry": "B1g", "relative_intensity": null, "raman_active": true, "kinetic_energy": "Sr 64%, N 20%, Nb 16%"}, {"frequency_cm-1": 185, "symmetry": "Ag", "relative_intensity": null, "raman_active": true, "kinetic_energy": "Sr 99%"}, {"frequency_cm-1": 189, "symmetry": "B2u (∥ b)", "relative_intensity": 3, "raman_active": false, "kinetic_energy": "Sr 58%, Nb 26%, N 16%"}, {"frequency_cm-1": 191, "symmetry": "B3u (∥ a)", "relative_intensity": 0, "raman_active": false, "kinetic_energy": "Sr 83%"}, {"frequency_cm-1": 194, "symmetry": "B2u (∥ b)", "relative_intensity": 6, "raman_active": false, "kinetic_energy": "Sr 85%"}, {"frequency_cm-1": 197, "symmetry": "Ag", "relative_intensity": null, "raman_active": true, "kinetic_energy": "Sr 60%, Nb 27%"}, {"frequency_cm-1": 200, "symmetry": "B1g", "relative_intensity": null, "raman_active": true, "kinetic_energy": "Sr 84%"}, {"frequency_cm-1": 204, "symmetry": "B1g", "relative_intensity": null, "raman_active": true, "kinetic_energy": "Sr 60%, Nb 22%, N 18%"}, {"frequency_cm-1": 215, "symmetry": "Ag", "relative_intensity": null, "raman_active": true, "kinetic_energy": "Sr 72%, Nb 19%"}, {"frequency_cm-1": 217, "symmetry": "B1u (∥ c)", "relative_intensity": 1, "raman_active": false, "kinetic_energy": "N 65%, Sr 24%", "motion": "turns NbN₄ groups"}, {"frequency_cm-1": 218, "symmetry": "B3u (∥ a)", "relative_intensity": 7, "raman_active": false, "kinetic_energy": "Sr 45%, N 39%, Nb 16%"}, {"frequency_cm-1": 223, "symmetry": "Au", "relative_intensity": null, "raman_active": false, "kinetic_energy": "N 68%, Sr 19%", "motion": "turns NbN₄ groups"}, {"frequency_cm-1": 228, "symmetry": "B2u (∥ b)", "relative_intensity": 3, "raman_active": false, "kinetic_energy": "N 55%, Sr 28%, Nb 17%"}, {"frequency_cm-1": 233, "symmetry": "B3u (∥ a)", "relative_intensity": 0, "raman_active": false, "kinetic_energy": "Nb 41%, N 30%, Sr 29%"}, {"frequency_cm-1": 242, "symmetry": "B2g", "relative_intensity": null, "raman_active": true, "kinetic_energy": "N 90%", "motion": "turns NbN₄ groups"}, {"frequency_cm-1": 248, "symmetry": "Ag", "relative_intensity": null, "raman_active": true, "kinetic_energy": "N 74%", "motion": "turns NbN₄ groups"}, {"frequency_cm-1": 253, "symmetry": "B1g", "relative_intensity": null, "raman_active": true, "kinetic_energy": "N 69%, Sr 23%", "motion": "turns NbN₄ groups"}, {"frequency_cm-1": 257, "symmetry": "B3g", "relative_intensity": null, "raman_active": true, "kinetic_energy": "N 92%", "motion": "turns NbN₄ groups"}, {"frequency_cm-1": 259, "symmetry": "B2g", "relative_intensity": null, "raman_active": true, "kinetic_energy": "N 92%", "motion": "turns NbN₄ groups"}, {"frequency_cm-1": 261, "symmetry": "B1u (∥ c)", "relative_intensity": 0, "raman_active": false, "kinetic_energy": "N 95%", "motion": "turns NbN₄ groups"}, {"frequency_cm-1": 275, "symmetry": "B3g", "relative_intensity": null, "raman_active": true, "kinetic_energy": "N 95%", "motion": "turns NbN₄ groups"}, {"frequency_cm-1": 282, "symmetry": "Au", "relative_intensity": null, "raman_active": false, "kinetic_energy": "N 98%", "motion": "turns NbN₄ groups"}, {"frequency_cm-1": 291, "symmetry": "B2u (∥ b)", "relative_intensity": 35, "raman_active": false, "kinetic_energy": "N 90%"}, {"frequency_cm-1": 308, "symmetry": "B2g", "relative_intensity": null, "raman_active": true, "kinetic_energy": "N 92%"}, {"frequency_cm-1": 312, "symmetry": "B1u (∥ c)", "relative_intensity": 39, "raman_active": false, "kinetic_energy": "N 94%"}, {"frequency_cm-1": 314, "symmetry": "Ag", "relative_intensity": null, "raman_active": true, "kinetic_energy": "N 95%"}, {"frequency_cm-1": 314, "symmetry": "B3u (∥ a)", "relative_intensity": 5, "raman_active": false, "kinetic_energy": "N 91%"}, {"frequency_cm-1": 320, "symmetry": "B1g", "relative_intensity": null, "raman_active": true, "kinetic_energy": "N 86%"}, {"frequency_cm-1": 326, "symmetry": "B2u (∥ b)", "relative_intensity": 7, "raman_active": false, "kinetic_energy": "N 89%"}, {"frequency_cm-1": 328, "symmetry": "Au", "relative_intensity": null, "raman_active": false, "kinetic_energy": "N 93%", "motion": "bends NbN₄ groups"}, {"frequency_cm-1": 329, "symmetry": "B1u (∥ c)", "relative_intensity": 7, "raman_active": false, "kinetic_energy": "N 93%", "motion": "bends NbN₄ groups"}, {"frequency_cm-1": 334, "symmetry": "Ag", "relative_intensity": null, "raman_active": true, "kinetic_energy": "N 89%"}, {"frequency_cm-1": 335, "symmetry": "B3g", "relative_intensity": null, "raman_active": true, "kinetic_energy": "N 92%", "motion": "bends NbN₄ groups"}, {"frequency_cm-1": 338, "symmetry": "B1g", "relative_intensity": null, "raman_active": true, "kinetic_energy": "N 91%"}, {"frequency_cm-1": 339, "symmetry": "B3u (∥ a)", "relative_intensity": 32, "raman_active": false, "kinetic_energy": "N 88%"}, {"frequency_cm-1": 339, "symmetry": "B2g", "relative_intensity": null, "raman_active": true, "kinetic_energy": "N 96%", "motion": "bends NbN₄ groups"}, {"frequency_cm-1": 363, "symmetry": "B1g", "relative_intensity": null, "raman_active": true, "kinetic_energy": "N 94%"}, {"frequency_cm-1": 363, "symmetry": "Au", "relative_intensity": null, "raman_active": false, "kinetic_energy": "N 96%"}, {"frequency_cm-1": 366, "symmetry": "B2u (∥ b)", "relative_intensity": 0, "raman_active": false, "kinetic_energy": "N 92%", "motion": "bends NbN₄ groups"}, {"frequency_cm-1": 368, "symmetry": "B1u (∥ c)", "relative_intensity": 4, "raman_active": false, "kinetic_energy": "N 92%", "motion": "bends NbN₄ groups"}, {"frequency_cm-1": 372, "symmetry": "B3g", "relative_intensity": null, "raman_active": true, "kinetic_energy": "N 98%"}, {"frequency_cm-1": 384, "symmetry": "Au", "relative_intensity": null, "raman_active": false, "kinetic_energy": "N 91%", "motion": "bends NbN₄ groups"}, {"frequency_cm-1": 389, "symmetry": "Ag", "relative_intensity": null, "raman_active": true, "kinetic_energy": "N 92%", "motion": "bends NbN₄ groups"}, {"frequency_cm-1": 390, "symmetry": "B2u (∥ b)", "relative_intensity": 28, "raman_active": false, "kinetic_energy": "N 85%", "motion": "bends NbN₄ groups"}, {"frequency_cm-1": 396, "symmetry": "Ag", "relative_intensity": null, "raman_active": true, "kinetic_energy": "N 98%", "motion": "bends NbN₄ groups"}, {"frequency_cm-1": 397, "symmetry": "B1g", "relative_intensity": null, "raman_active": true, "kinetic_energy": "N 87%", "motion": "bends NbN₄ groups"}, {"frequency_cm-1": 398, "symmetry": "B3u (∥ a)", "relative_intensity": 7, "raman_active": false, "kinetic_energy": "N 96%"}, {"frequency_cm-1": 414, "symmetry": "B1g", "relative_intensity": null, "raman_active": true, "kinetic_energy": "N 95%", "motion": "bends NbN₄ groups"}, {"frequency_cm-1": 418, "symmetry": "Ag", "relative_intensity": null, "raman_active": true, "kinetic_energy": "N 96%"}, {"frequency_cm-1": 419, "symmetry": "B3u (∥ a)", "relative_intensity": 5, "raman_active": false, "kinetic_energy": "N 97%", "motion": "bends NbN₄ groups"}, {"frequency_cm-1": 432, "symmetry": "B2g", "relative_intensity": null, "raman_active": true, "kinetic_energy": "N 97%", "motion": "bends NbN₄ groups"}, {"frequency_cm-1": 437, "symmetry": "B3g", "relative_intensity": null, "raman_active": true, "kinetic_energy": "N 96%", "motion": "bends NbN₄ groups"}, {"frequency_cm-1": 443, "symmetry": "B2u (∥ b)", "relative_intensity": 0, "raman_active": false, "kinetic_energy": "N 91%", "motion": "bends NbN₄ groups"}, {"frequency_cm-1": 449, "symmetry": "B3u (∥ a)", "relative_intensity": 6, "raman_active": false, "kinetic_energy": "N 93%", "motion": "bends NbN₄ groups"}, {"frequency_cm-1": 568, "symmetry": "B1u (∥ c)", "relative_intensity": 100, "raman_active": false, "kinetic_energy": "N 81%, Nb 19%", "motion": "stretches Nb–N antisymmetrically"}, {"frequency_cm-1": 569, "symmetry": "B2g", "relative_intensity": null, "raman_active": true, "kinetic_energy": "N 81%, Nb 19%", "motion": "stretches Nb–N antisymmetrically"}, {"frequency_cm-1": 595, "symmetry": "Au", "relative_intensity": null, "raman_active": false, "kinetic_energy": "N 83%, Nb 16%", "motion": "stretches Nb–N antisymmetrically"}, {"frequency_cm-1": 596, "symmetry": "B3g", "relative_intensity": null, "raman_active": true, "kinetic_energy": "N 83%, Nb 17%", "motion": "stretches Nb–N antisymmetrically"}, {"frequency_cm-1": 610, "symmetry": "B2u (∥ b)", "relative_intensity": 19, "raman_active": false, "kinetic_energy": "N 83%, Nb 17%", "motion": "stretches Nb–N antisymmetrically"}, {"frequency_cm-1": 611, "symmetry": "B1g", "relative_intensity": null, "raman_active": true, "kinetic_energy": "N 80%, Nb 20%", "motion": "stretches Nb–N antisymmetrically"}, {"frequency_cm-1": 612, "symmetry": "Ag", "relative_intensity": null, "raman_active": true, "kinetic_energy": "N 80%, Nb 20%", "motion": "stretches Nb–N antisymmetrically"}, {"frequency_cm-1": 615, "symmetry": "B3u (∥ a)", "relative_intensity": 100, "raman_active": false, "kinetic_energy": "N 83%, Nb 17%", "motion": "stretches Nb–N antisymmetrically"}, {"frequency_cm-1": 625, "symmetry": "B2u (∥ b)", "relative_intensity": 56, "raman_active": false, "kinetic_energy": "N 85%", "motion": "stretches Nb–N antisymmetrically"}, {"frequency_cm-1": 637, "symmetry": "B1g", "relative_intensity": null, "raman_active": true, "kinetic_energy": "N 85%", "motion": "stretches Nb–N antisymmetrically"}, {"frequency_cm-1": 645, "symmetry": "Ag", "relative_intensity": null, "raman_active": true, "kinetic_energy": "N 85%", "motion": "stretches Nb–N antisymmetrically"}, {"frequency_cm-1": 685, "symmetry": "B3u (∥ a)", "relative_intensity": 0, "raman_active": false, "kinetic_energy": "N 88%", "motion": "stretches Nb–N antisymmetrically"}, {"frequency_cm-1": 767, "symmetry": "Ag", "relative_intensity": null, "raman_active": true, "kinetic_energy": "N 100%", "motion": "stretches Nb–N symmetrically"}, {"frequency_cm-1": 769, "symmetry": "B1g", "relative_intensity": null, "raman_active": true, "kinetic_energy": "N 99%", "motion": "stretches Nb–N symmetrically"}, {"frequency_cm-1": 772, "symmetry": "B2u (∥ b)", "relative_intensity": 3, "raman_active": false, "kinetic_energy": "N 99%", "motion": "stretches Nb–N symmetrically"}, {"frequency_cm-1": 774, "symmetry": "B3u (∥ a)", "relative_intensity": 0, "raman_active": false, "kinetic_energy": "N 98%", "motion": "stretches Nb–N symmetrically"}]}, "ground_state": {"method": "r²SCAN", "program": "dft", "energy_above_hull_meV_per_atom": 0, "magnetic_order": "none"}, "notes_on_the_results": {"notes": ["The second strongest line, at 615 cm⁻¹, is 100% as strong as the strongest, so a small error could make them change places.", "The Born charges, as means over directions and each element's atoms, are 2.33 for Sr, 2.60 for Nb and −2.85 for N. A line's dipole needn't follow from the mean Born charges, since their principal values run from 1.83 to 2.83 for Sr and from −4.56 to −1.91 for N."]}, "run_times": {"this_property": ["r²SCAN DFPT Γ-point phonons, permittivity and Born charges with their ground state (44 atoms, 18 k-points, further k-points of its own for the field's response): 11 min on 16 vCPUs (AMD EPYC)."]}}